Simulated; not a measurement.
{"formula": "Fe2TiO5", "space_group": "C2/c", "property": "Bader charges", "method": {"name": "r²SCAN+U (U = 2.5 eV on Fe and 1.4 eV on Ti), with Bader's analysis of the density", "program": "our DFT code", "known_error": "In our tests on over 100 crystals, our DFT code's and VASP's mean charges of an element differed by 0.01 e in the median, and by about 0.3 e at most, in perchlorates, where our DFT code's match a calculation with all the electrons."}, "notes": ["Sites are numbered by element in the order of the structure's list, and are given only where an element's atoms differ by 0.05 e or more.", "A Bader charge is not an oxidation state: in a salt it's usually smaller, and in an alloy it also counts how the atoms share the space.", "Our own script averages the atoms' charges, and gives any maximum of the density on a bond between two like atoms of a non-metal or metalloid to those atoms.", "The remaining notes are on the crystal's structure and ground state.", "A real form can lie above another if it is made at high pressure or temperature. DFT can also misrank two forms, as r²SCAN puts rutile above anatase, and hcp Co above bcc.", "In our tests on oxides, the gap in r²SCAN with a U missed measured ones by 0.5 eV on average, and was about as often too wide as too narrow.", "r²SCAN+U can choose the wrong magnetic order, or give one to a crystal that really has none."], "values": {"mean_charges_e": {"Fe": 1.92, "Ti": 2.41, "O": -1.25}, "charges_of_unlike_sites_e": {"O1": -1.28, "O2": -1.26, "O3": -1.22}, "mean_basin_volumes_Å3": {"Fe": 7.8, "Ti": 6.8, "O": 12.3}}, "structure": {"cell": {"a": 10.143, "b": 5.028, "c": 7.053, "beta": 111.07}, "sites": [["Fe", "8f", 0.1353, 0.4954, 0.2282], ["Ti", "4a", 0, 0, 0], ["O", "4e", 0, 0.8135, 0.25], ["O", "8f", 0.0823, 0.3333, 0.4505], ["O", "8f", 0.1849, 0.1523, 0.1503]], "relaxed_in": "r²SCAN+U (U = 2.5 eV on Fe and 1.4 eV on Ti)", "starting_structure": "a calculated one from the Materials Project"}, "ground_state": {"method": "r²SCAN+U", "program": "our DFT code", "energy_above_hull_meV_per_atom": 32, "magnetic_order": "antiferromagnetic"}, "notes_on_the_results": {"notes": ["The remaining notes are on the crystal's structure and ground state.", "Another structure of this formula, one from the Materials Project in space group Cmc2_1, lies 13 meV per atom below the crystal."]}, "run_times": {"this_property": ["Our DFT code, r²SCAN+U single point with Bader charges (32 atoms, 120 k-points, spin-polarised): 68 s on 16 vCPUs (AMD EPYC)."]}}